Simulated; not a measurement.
{"formula": "La6RuIr2Au", "space_group": "R3", "property": "plasma frequency and Fermi velocity", "method": {"name": "r²SCAN", "program": "The DFT code and BoltzTraP2 26.3.1", "known_error": "In our tests on 28 metals, its plasma frequencies missed the measured ones by 13% in the median and were mostly too high, most of all in the magnets Fe and FeSn, at 1.7 and 2.6 times the measured."}, "notes": ["BoltzTraP2 interpolated the bands from 2613 irreducible k-points. The sums over the Fermi surface are at 300 K, without spin–orbit coupling. The plasma frequency is Drude's, unscreened. All electrons are taken to have one mean free path λ, which isn't calculated. Correlations that make electrons heavier are left out."], "structure": {"cell": {"a": 7.287, "c": 20.135}, "sites": [["La", "9b", 0.0021, 0.3456, 0], ["La", "9b", 0.005, 0.6447, 0.1737], ["Ru", "3a", 0, 0, 0.5876], ["Ir", "3a", 0, 0, 0.418], ["Ir", "3a", 0, 0, 0.9239], ["Au", "3a", 0, 0, 0.0892]], "relaxed_in": "r²SCAN", "starting_structure": "a calculated one from the Alexandria database"}, "values": {"plasma_frequency_eV": 2.11, "rms_fermi_velocity_1e5_m_per_s": 2.74, "resistivity_times_mean_free_path_1e-16_ohm_m2": 32.8, "lowest_plasma_frequency_eV": 2.04, "highest_plasma_frequency_eV": 2.24, "resistivity_times_mean_free_path_along_best_axis_1e-16_ohm_m2": 31.6, "resistivity_times_mean_free_path_along_worst_axis_1e-16_ohm_m2": 33.5}, "ground_state": {"method": "r²SCAN", "program": "dft", "energy_above_hull_meV_per_atom": 67, "magnetic_order": "none"}, "notes_on_the_results": {"notes": ["The plasma frequency is 2.04 eV in the ab plane and 2.24 along c, with a root mean square of 2.11. On their own k-mesh, these sums have 0.70 states per eV and atom at the Fermi level.", "The resistivity times λ is 33.5 × 10⁻¹⁶ Ω m² in the ab plane and 31.6 along c, with a harmonic mean of 32.8."]}, "run_times": {"this_property": ["r²SCAN single point with band energies, 11 runs (10 atoms, 196 k-points): from 19 s (bands at 56 k-points) to 1.9 min (bands at 980 k-points) on 16 vCPUs (AMD EPYC), summing to 12 min.", "BoltzTraP2, band interpolation and Boltzmann transport, 5 runs (10 atoms): from 3 s (6 bands, 56 irreducible k-points) to 41 s (7 bands, 2,613 irreducible k-points) on 4 vCPUs (AMD EPYC), summing to 56 s.", "Together these used 3.3 vCPU-hours."]}}